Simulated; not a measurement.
{"formula": "Ru5Ir", "space_group": "P-62m", "property": "Mössbauer parameters", "of": {"nucleus": "99Ru"}, "method": {"name": "r²SCAN", "program": "dft", "known_error": "In our tests its isomer shifts missed 11 measured ones by 0.06 mm/s on average, of a range of 1.9."}, "notes": ["The parameters are for atoms at rest. Velocities are for the γ ray of 89.4 keV. The coupling is eQVzz, for the excited level's tabulated quadrupole moment Q of +231 mb (Stone, IAEA, INDC(NDS)-0833, 2021). A site's number counts its element's sites in the structure's order.", "The isomer shift is against Ru metal, from the density at the nucleus by a straight line that is fitted to the measured shifts of 11 sites. Four of those are complex ions, which we calculated in salts of our own choice. We haven't compared this nucleus's calculated couplings with measured ones.", "Spin–orbit coupling is left out, which can move the gradients at and beside Ir. In our tests it moved some heavy elements' by next to nothing, and Bi's in Bi₂Se₃ by over half."], "structure": {"cell": {"a": 4.693, "c": 4.278}, "sites": [["Ru", "2c", "1/3", "2/3", 0], ["Ru", "3g", 0.3353, 0, 0.5], ["Ir", "1a", 0, 0, 0]], "relaxed_in": "r²SCAN", "starting_structure": "a calculated one from the Alexandria database"}, "values": {"sites": {"Ru1": {"isomer_shift_mm_per_s": -0.02, "quadrupole_coupling_mm_per_s": -0.05, "Vzz_1e21_V_per_m2": -0.71, "asymmetry": 0, "Vzz_axis": "along c"}, "Ru2": {"isomer_shift_mm_per_s": -0.01, "quadrupole_coupling_mm_per_s": -0.06, "Vzz_1e21_V_per_m2": -0.79, "asymmetry": 0.26, "Vzz_axis": "along c"}}, "mean_isomer_shift_mm_per_s": -0.02}, "ground_state": {"method": "r²SCAN", "program": "dft", "energy_above_hull_meV_per_atom": 0, "magnetic_order": "none"}, "notes_on_the_results": {"notes": ["At Ru2, a coarser mesh of k-points changes the quadrupole coupling by 0.01 mm/s.", "By Löwdin's projections, Ru1's d orbitals hold 7.19 electrons, and dxy + dx²−y² − (dxz + dyz)/2 − dz² is +0.01, with z along the axis of Vzz; Ru2's d orbitals hold 7.19 electrons, and dxy + dx²−y² − (dxz + dyz)/2 − dz² is +0.05, with z along the axis of Vzz. These counts move charge from anions to cations, so they compare only between sites with like neighbours, and to about 0.03 electron. A positive imbalance makes Vzz more positive, but uneven p orbitals, which aren't counted, often outweigh it."]}, "run_times": {"this_property": ["r²SCAN single point with electric field gradients, 2 runs (6 atoms): 22 s (2,940 k-points) and 40 s (5,700 k-points) on 4 vCPUs (AMD EPYC).", "r²SCAN single point (6 atoms, 1,452 k-points): 13 s on 4 vCPUs (AMD EPYC).", "Together these used 5.0 vCPU-minutes."]}}